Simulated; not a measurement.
{"step": "HCOOH* → COOH* + H*", "covered_by": "O*, 7 in the cell, or 6.2 a nm²", "face": "Mo(110)", "about": "Part of a network of reactions for the thermal atomic layer deposition of Mo on itself. The slab was cut from the crystal at rev-vdW-DF2's lattice (a = 3.149 Å), and is 6.7 Å thick, with its lowest 50% of atoms held. In rev-vdW-DF2's tests of this slab with Cl, CO and an adatom, a finer k-mesh than the energies' moved an energy of adsorption by up to 0.03 eV (1.5%), a wider cell (where the site was the same) by 0.02 eV (0.8%), and more held layers by 0.02 eV (0.9%), where the percentages are of those energies' mean size. ", "method": "Plane-wave PAW DFT in our DFT code. rev-vdW-DF2 made the structures and vibrations, from starts that learned potentials proposed, and r²SCAN+rVV10, optB88-vdW and RPBE are single points on those structures. optB88-vdW is close kin to rev-vdW-DF2, so their agreement shows little. RPBE has no dispersion, so it binds large fragments too weakly, to the slab and to each other. A star marks what is adsorbed. Energies are electronic, with no zero-point energy unless they say so. PET-MAD ran with D3 dispersion. The slab is Mo64, with its lowest 32 atoms held, in a cell of 1.12 nm² by 22.5 Å, with a dipole correction. Its k-mesh is 2×2 shifted for structures and 3×3 for energies, which are extrapolated from a Gaussian smearing of 0.2 eV. Each energy had a search for lower electronic states. rev-vdW-DF2's also tested for a magnet, and the other methods have spin only where it found one. In a bond or a structure the slab's atoms are marked (s) and the layer's (l), and z is from the slab's highest atom under the layer alone. Atoms count as bonded within 1.22 times the sum of their covalent radii plus 0.1 Å, and hollows of different stacking aren't told apart. Wavenumbers are with the slab held still, so by the reduced mass the stretch of a bond to one of its atoms is too low, by up to about half where that atom is much the lighter. The layer is held still too, so the stretch of a heavy atom's bond to one of its light atoms can be several times too low. The layer's copies are spectators, and whatever the equation names is added to them. Every structure has that same count, which stay whole on the slab but are arranged anew, and its energy is taken against the layer alone, as its own search arranged it, which needn't be the lowest way. What is added can squeeze the spectators into the rest of a small cell, which can cost more than on a wide face at this coverage. Only a metal atom that is added, bare or in a complex, may bond to spectators, and not if one of its ligands is their like. Any other bond to one counts as another species, and so as another step. Whether such a layer would form, or last at a process's temperature, isn't tested here. Each reactant and product is at its lowest found, in a cell of its own with the whole layer.", "the_layer_alone_in_rev-vdW-DF2": {"copies_by_their_bonds": {"O to 3 Mo": 7}}, "search": "The learned potential PET-MAD began 18 scans and 40 guesses with the bonds half made, tried tops in 64 further arrangements of the spectators, and refined the lowest. DFT tried 3 of its lowest paths, and a lower one may exist. Moves between sites, of the spectators too, are taken to be faster than the step.", "known_errors": ["Against 15 barriers of small molecules on Ru, Rh, Ir and NiAl, derived from measurements (three are those of functionals that match molecular beams, one of them RPBE), the mean absolute error was 0.41 eV (46% of the mean size) in rev-vdW-DF2, 0.50 (55%) in r²SCAN+rVV10, 0.35 (39%) in optB88-vdW and 0.16 (18%) in RPBE. On average rev-vdW-DF2 put the 7 from the gas 0.56 eV (77%) too low, the 5 splittings on the surface 0.29 eV (31%) too low and the 3 recombinations 0.28 eV (22%) too high. In rev-vdW-DF2, 29 differences between them of over 0.2 eV (0.87 on average) were 58% off, and 86% had the right sign. So rev-vdW-DF2 missed our pass mark (0.2 eV and 25%, with differences under 50% off and 85% right in sign). RPBE met it. Trends between faces are barely tested. No measured case had a halogen, a precursor or a large ligand, or was on Mo or a silicide.", "That check is of clean faces. Among spectators only two values were checked, water's binding among O on Ru and CO's barrier to burning among O on Rh (with 0.44 of a layer, against the measured 0.5), and the mean absolute error was 0.18 eV (20% of the mean size) in rev-vdW-DF2, 0.33 (37%) in r²SCAN+rVV10, 0.18 (21%) in optB88-vdW and 0.27 (30%) in RPBE. These are too few for a pass.", "A lower arrangement may exist. A fragment that is no step's reactant has seldom had such a start.", "Of 161 random states and tops on covered faces, a search twice as long from another seed found one lower by over 0.1 eV for 29 (18%), by 1.12 eV at most, and only a higher one for 25. It found one for 1 of the 2 that had none.", "In 14 random cases with no spin in the narrower cells, VASP's r²SCAN+rVV10 gave the saddles' heights over their two ends within 0.008 eV of this program's on average (1.0% of their mean size), and 0.04 eV at worst."], "outcome": "The top is a saddle that was converged on DFT's forces, with a negative curvature along its mode. DFT relaxations from its two sides gave the structures before and after it. Those could stop at 0.05 eV/Å, so either may be a shelf and no true minimum.", "top_above_the_reactants_eV": {"covered": {"rev-vdW-DF2": 0.45, "r²SCAN+rVV10": 0.48, "optB88-vdW": 0.52, "RPBE": 0.35, "range": "0.17 eV, 38% of their mean size (0.07 eV without RPBE)"}, "clean": {"rev-vdW-DF2": 0.42, "r²SCAN+rVV10": 0.41, "optB88-vdW": 0.49, "RPBE": 0.29}}, "top_above_the_free_molecule_eV": {"covered": {"rev-vdW-DF2": -0.84, "r²SCAN+rVV10": -1.05, "optB88-vdW": -0.75, "RPBE": 0.17, "range": "1.22 eV, 174% of their mean size (0.30 eV without RPBE)", "signs": "differ, but only by RPBE's"}, "clean": {"rev-vdW-DF2": -1.27, "r²SCAN+rVV10": -1.53, "optB88-vdW": -1.23, "RPBE": -0.38}}, "top_above_the_products_eV": {"covered": {"rev-vdW-DF2": 0.85, "r²SCAN+rVV10": 0.95, "optB88-vdW": 0.88, "RPBE": 0.86, "range": "0.10 eV, 11% of their mean size (0.10 eV without RPBE)"}, "clean": {"rev-vdW-DF2": 0.84, "r²SCAN+rVV10": 0.94, "optB88-vdW": 0.83, "RPBE": 0.79}}, "reaction_energy_eV": {"covered": {"rev-vdW-DF2": -0.39, "r²SCAN+rVV10": -0.47, "optB88-vdW": -0.36, "RPBE": -0.51, "range": "0.15 eV, 35% of their mean size (0.11 eV without RPBE)", "signs": "agree"}, "clean": {"rev-vdW-DF2": -0.42, "r²SCAN+rVV10": -0.53, "optB88-vdW": -0.34, "RPBE": -0.51}}, "rise_of_the_top_from_the_clean_face_eV": {"rev-vdW-DF2": 0.43, "r²SCAN+rVV10": 0.48, "optB88-vdW": 0.48, "RPBE": 0.55, "range": "0.12 eV, 25% of their mean size (0.05 eV without RPBE)", "signs": "agree"}, "rates": {"about": "By transition-state theory, at kT/h over the highest in free energy of the top and the two sides, with no tunnelling, diffusion or count of equivalent paths. Where two fragments meet, a constant is per site, and is to be multiplied by both coverages. The adsorbate's atoms vibrate harmonically on a rigid slab, with imaginary modes and those under 50 cm⁻¹ raised to that, which understates the entropy of what is loosely bound. They leave out the layer's own vibrations and the entropy of its arrangements.", "°C": [200, 300, 400], "forward": {"rev-vdW-DF2_zero_point_change_to_the_top_eV": -0.13, "rev-vdW-DF2_prefactor_over_the_top_at_300_°C_per_s": "1.4e+13", "log10_rate_constant_per_s": {"rev-vdW-DF2": [9.6, 10.3, 10.8], "r²SCAN+rVV10": [9.4, 10.1, 10.6], "optB88-vdW": [9.0, 9.8, 10.3], "RPBE": [10.8, 11.2, 11.6], "range": [1.8, 1.4, 1.3], "range_without_RPBE": [0.6, 0.5, 0.5]}}, "backward": {"rev-vdW-DF2_zero_point_change_to_the_top_eV": -0.03, "rev-vdW-DF2_prefactor_over_the_top_at_300_°C_per_s": "6.4e+12", "log10_rate_constant_per_s": {"rev-vdW-DF2": [4.1, 5.6, 6.7], "r²SCAN+rVV10": [3.0, 4.8, 6.0], "optB88-vdW": [3.7, 5.4, 6.5], "RPBE": [4.0, 5.6, 6.7], "range": [1.1, 0.8, 0.7], "range_without_RPBE": [1.1, 0.8, 0.7]}}, "from_the_gas": {"about": "Of an ideal gas that is trapped at every collision, and then either leaves or takes this step, on 15 sites a nm². It assumes a free way to where the path begins, which may be a ready hole in the layer, so the real chance may be orders of magnitude lower.", "collisions_per_site_and_s_at_10_Pa": [12000.0, 11000.0, 10000.0], "log10_chance_per_collision_if_the_way_in_is_free": {"rev-vdW-DF2": [0.0, 0.0, 0.0], "r²SCAN+rVV10": [0.0, 0.0, 0.0], "optB88-vdW": [0.0, 0.0, 0.0], "RPBE": [-5.7, -5.4, -5.2], "range": [5.7, 5.4, 5.2], "range_without_RPBE": [0.0, 0.0, 0.0]}}}, "in_rev-vdW-DF2": {"apart": {"HCOOH*": "O to 2 Mo; C to 3 Mo; O to 1 Mo", "H*": "H to 3 Mo", "COOH*": "O to 2 Mo; C to 2 Mo"}, "along_the_path": {"before": {"eV_against_the_top_on_the_structures_mesh": -0.03, "parting_C2–H3_Å": 1.22, "bonded": "O to 2 Mo; C to 3 Mo; H to 1 Mo"}, "top": {"eV_against_the_top_on_the_structures_mesh": 0.0, "parting_C2–H3_Å": 1.42, "bonded": "O to 2 Mo; C to 2 Mo; H to 1 Mo"}, "after": {"eV_against_the_top_on_the_structures_mesh": -0.58, "parting_C2–H3_Å": 2.86, "bonded": "O to 2 Mo; C to 2 Mo; H to 2 Mo"}}, "at_the_top": {"bonds_to_the_slab_Å": {"O1–Mo(s)": [2.21, 2.22], "C2–Mo(s)": [2.17, 2.55], "H3–Mo(s)": [1.82]}, "own_bonds_Å": {"O1–C2": 1.35, "C2–O4": 1.35, "O4–H5": 0.99}, "bader_charge_e": -0.86, "bader_charges_e": {"O1": -1.1, "C2": 0.82, "H3": -0.11, "O4": -1.07, "H5": 0.6}, "work_function_eV": {"the_layer_alone": 5.21, "with_it": 5.28}, "wavenumbers_cm-1": "498i 128 163 232 252 353 510 621 670 815 1014 1150 1303 1669 3438", "to_the_nearest_spectators_Å": ["H5–O(l) 2.04", "H3–O(l) 3.82", "O1–O(l) 3.83"], "structure_Å": "O1 0.00 0.00 1.65; C2 -1.34 -0.17 1.63; H3 -1.52 -1.57 1.61; O4 -1.93 0.29 2.76; H5 -2.91 0.24 2.64; Mo(s) 0.77 -1.19 -0.05; Mo(s) -0.25 1.39 -0.07; Mo(s) -2.03 -1.27 -0.11; O(l) -4.32 0.42 1.18; O(l) -1.42 -5.36 1.14; O(l) 3.76 0.50 1.12"}}, "doubts": ["The barrier to getting through the layer from the gas has no estimate here, and may be what limits this step."], "run_times": ["a search for a fragment's layers with the learned potential PET-MAD (89 atoms): 1,288 s on 16 vCPUs (AMD EPYC).", "anneals by molecular dynamics, and relaxations with a learned potential, and not DFT (71 atoms): 128 s on one shared H100.", "relaxations with a learned potential, and not DFT (71 atoms): 1 s on one shared H100.", "rev-vdW-DF2 relaxation of a slab in our DFT code, 5 runs (71 atoms): 40 to 67 s each on 16 vCPUs (AMD EPYC, Intel Xeon).", "rev-vdW-DF2 single point on a slab in our DFT code, with a search for lower electronic states, 3 runs (71 to 76 atoms): 17 to 1,494 s each on 16 vCPUs (AMD EPYC, Intel Xeon).", "a search for a fragment's poses with the learned potential PET-MAD (69 atoms): 295 s on 16 vCPUs (AMD EPYC).", "a search for a step's saddles with the learned potential PET-MAD, 2 runs (69 to 76 atoms): 465 to 1,534 s each on 16 vCPUs (AMD EPYC, Intel Xeon).", "a search for a fragment's poses among spectators with the learned potential PET-MAD (76 atoms): 359 s on 16 vCPUs (Intel Xeon).", "rev-vdW-DF2 search for a saddle and its ends in our DFT code, with the learned potential PET-MAD choosing the steps (76 atoms): 837 s on 16 vCPUs (AMD EPYC).", "r²SCAN+rVV10 single point on a slab in our DFT code, with a search for lower electronic states, 2 runs (71 to 76 atoms): 104 to 457 s each on 16 vCPUs (AMD EPYC, Intel Xeon).", "optB88-vdW single point on a slab in our DFT code, with a search for lower electronic states, 2 runs (71 to 76 atoms): 49 to 80 s each on 16 vCPUs (AMD EPYC).", "RPBE single point on a slab in our DFT code, with a search for lower electronic states, 2 runs (71 to 76 atoms): 34 to 61 s each on 16 vCPUs (AMD EPYC).", "rev-vdW-DF2 force constants of an adsorbate by finite differences in our DFT code (76 atoms): 1,353 s on 16 vCPUs (Intel Xeon)."]}